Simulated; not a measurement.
{"formula": "HgCdTeSe", "space_group": "R3m", "property": "Bader charges", "method": {"name": "r²SCAN+rVV10, with Bader's analysis of the density", "program": "our DFT code", "known_error": "In our tests on over 100 crystals, our DFT code's and VASP's mean charges of an element differed by 0.01 e in the median, and by about 0.3 e at most, in perchlorates, where our DFT code's match a calculation with all the electrons."}, "notes": ["A Bader charge is not an oxidation state: in a salt it's usually smaller, and in an alloy it also counts how the atoms share the space.", "Our own script averages the atoms' charges, and gives any maximum of the density on a bond between two like atoms of a non-metal or metalloid to those atoms.", "Electrons between the atoms, as in an electride, count as an atom's unless the density has a maximum there.", "The values leave out spin–orbit coupling."], "caution": "The crystal's structure or ground state is in some doubt; see the notes after the results.", "structure": {"cell": {"a": 4.474, "c": 21.857}, "sites": [["Hg", "3a", 0, 0, 0], ["Cd", "3a", 0, 0, 0.4892], ["Te", "3a", 0, 0, 0.6189], ["Se", "3a", 0, 0, 0.1219]], "relaxed_in": "r²SCAN+rVV10", "starting_structure": "a calculated one from the Alexandria database"}, "values": {"mean_charges_e": {"Hg": 0.22, "Cd": 0.77, "Te": -0.27, "Se": -0.72}, "mean_basin_volumes_Å3": {"Hg": 28.3, "Cd": 23.6, "Te": 39.1, "Se": 35.1}}, "ground_state": {"method": "r²SCAN+rVV10", "program": "our DFT code", "energy_above_hull_meV_per_atom": 41, "magnetic_order": "none"}, "notes_on_the_results": {"notes": ["The remaining notes are on the crystal's structure and ground state.", "The ground state's bands, in r²SCAN+rVV10, touch or overlap only slightly, and that functional can close a real gap."]}, "run_times": {"this_property": ["Our DFT code, r²SCAN+rVV10 single point with Bader charges (4 atoms, 1,728 k-points): 35 s on 4 vCPUs (AMD EPYC)."]}}